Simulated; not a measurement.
{"formula": "K2Na4Be2O5", "space_group": "P4_2/mnm", "property": "point defect", "of": {"defect": "interstitial O"}, "method": {"name": "DD-RSH-CAM supercell at one k-point, with the atoms held where r²SCAN left them after a search in PBEsol, and corrected for its size", "program": "VASP 6.6.1, with our DFT code for the band gap and the permittivities, and pydefect 0.10.1 for the correction"}, "notes": ["Charges from 0 to −2 were calculated, in a supercell of 104 atoms whose images lie 11.8 Å apart. There, at one mean-value k-point, away from Γ, VASP relaxed nine defect structures with PBEsol, and then, with r²SCAN, the best at each charge that the defect held. A relaxation stops, often at its first step in the second functional, once it is predicted to gain under 4 meV more in the first or 8 meV in the second, and that gain is counted. One that runs out of steps may have up to 50 meV left. The size correction (after Kumagai and Oba) uses a static permittivity of 6.4 to 7.3 by axis.", "Only its likeliest places were calculated, so a lower one may have been missed. Only the nearest neighbours are listed, so longer bonds may be left out.", "In our tests on nine oxides of Zn, Cd or main-group metals, DD-RSH-CAM's gap was always wider than the measured one, by 0.7 eV on average. So this gap may be too wide, and levels may lie nearer one edge or both than is given.", "The remaining notes are on the crystal's structure and ground state.", "The gap in r²SCAN is typically 20 to 30% too narrow, by our tests."], "caution": "Some of these results are doubtful; see the notes after them.", "structure": {"cell": {"a": 5.923, "c": 9.948}, "sites": [["K", "4f", 0.32, 0.32, 0], ["Na", "4d", 0, 0.5, 0.25], ["Na", "4e", 0, 0, 0.2256], ["Be", "4g", 0.1873, 0.8127, 0], ["O", "2a", 0, 0, 0], ["O", "8j", 0.2257, 0.2257, 0.3619]], "relaxed_in": "r²SCAN", "starting_structure": "a calculated one from the Materials Project"}, "values": {"host_band_gap_eV": 6.62, "stable_charges": [0, -2], "further_charges_may_be_stable": true, "transition_levels": [{"charges": "0/-2", "above_valence_band_eV": 4.55, "below_conduction_band_eV": 2.07}]}, "ground_state": {"method": "r²SCAN", "program": "our DFT code", "energy_above_hull_meV_per_atom": 0, "magnetic_order": "none"}, "notes_on_the_results": {"notes": ["VASP then ran DD-RSH-CAM on three of the defect's structures and on the perfect cell, with the atoms held. Those are the states that were stable in r²SCAN or might become so, and the hybrid hasn't tested any other charge. The valence-band top is the perfect cell's highest level, moved by r²SCAN's step from its k-point to the true top, and the gap of 6.6 eV is DD-RSH-CAM's by our DFT code. DD-RSH-CAM's share of exact exchange falls from 100% at short range to 38% at long range, which is the inverse of the crystal's electronic permittivity, and is half way between at 0.4 Å.", "As the Fermi level rises through the gap, the defect's charge goes from 0 to −2. (0/−2) lies 4.55 eV above the valence-band top and 2.07 eV below the conduction-band bottom. It takes more than one electron at once (negative U), and there the charge −1 lies 0.35 eV higher. No positive state was found to be stable in the gap.", "Counting from the valence-band top, the study from r²SCAN's energies, in HSE06's gap of 4.1 eV, has (0/−2) at 2.53 eV. That puts (0/−2) 1.62 eV below HSE06's conduction-band bottom.", "At a charge of −2, it has 2 Be at 1.69 Å, 2 Na at 2.22 Å and 2 K at 2.44 Å. At a charge of 0, it has 1 O at 1.51 Å and 1 Be at 1.71 Å, and one O atom has moved 0.8 Å away from it.", "At a charge of 0, DD-RSH-CAM leaves a force of 1.6 eV/Å, net of any in the perfect cell, on an atom, so that state might gain up to some tenths of an eV by relaxing.", "No run was made at a positive charge, since the search stops where PBEsol shows no level of the defect's own for more holes, so such a state isn't ruled out."], "on_the_method": {"known_error": "This sort of defect wasn't checked systematically, but donors' levels deeper than 0.1 eV were 0.4 eV from measured ones on average, and anion vacancies' 0.2 eV."}}, "run_times": {"this_property": ["Our DFT code, r²SCAN DFPT permittivity and Born charges with their ground state (26 atoms, 36 k-points, further k-points of its own for the field's response): 15 s on 16 vCPUs (AMD EPYC).", "Our DFT code, RPA@r²SCAN dielectric matrix at one q-point with its ground state (26 atoms, 2 k-points, 1,456 empty bands, 150 eV screening cutoff): 33 s on 16 vCPUs (AMD EPYC).", "Our DFT code, DD-RSH-CAM single point (26 atoms, 18 k-points): 57 s on 16 vCPUs (AMD EPYC).", "Our DFT code, DD-RSH-CAM's screened stand-in single point with band energies (26 atoms, 18 k-points, bands at 1 k-point): 47 s on 16 vCPUs (AMD EPYC).", "Our DFT code, r²SCAN single point (26 atoms, 36 k-points): 16 s on 4 vCPUs (Intel Xeon).", "Our DFT code, HSE06 single point with band energies (26 atoms, 18 k-points, bands at 1 k-point): 33 s on 16 vCPUs (AMD EPYC).", "Our DFT code, r²SCAN single point with band energies (26 atoms, 75 k-points, bands at 4 k-points): 12 s on 4 vCPUs (Intel Xeon).", "Our DFT code, r²SCAN DFPT Γ-point phonons, permittivity and Born charges with their ground state (26 atoms, 36 k-points, further k-points of its own for the field's response): 37 s on 16 vCPUs (AMD EPYC).", "pydefect, finite-size charge corrections, 8 runs: 2 to 3 s each on 4 vCPUs (AMD EPYC), summing to 21 s.", "Its runs, timed or not, include those on the perfect crystal, and the semilocal search for the defect's structures."]}}